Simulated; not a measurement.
{"series": "on several surfaces: first ZrCl₄ binds at X–H and loses Cl as HCl; and in this step the grafted group loses Cl as HCl to another X–H", "what_changes": "the surface", "about": "These values are gathered from the members' own records, and the series may have further members that aren't given here. A pair of members is compared in the methods that have both. The methods disagree on it if two put it in opposite orders, each by more than any stated margin, and it's otherwise too close to tell if one is within that margin. Signs are counted likewise. A percentage is null where the mean size is within the margin. Agreement between methods doesn't show that they're right.", "quantities": [{"quantity": "the barrier from the lowest earlier minimum on the surface to the saddle, in eV"}, {"quantity": "the largest rise on the whole way from the reactants to the products, any desorption included, in eV", "methods_and_checks": [{"for": ["amorphous InGaZnO₄ with 6.9 OH per nm²", "hydroxylated hexagonal La₂O₃(0001), with 10.0 OH per nm²", "hydroxylated α-Al₂O₃(0001), with 15.3 bridging OH per nm²"], "about": "Plane-wave PAW DFT on slabs in the DFT code, with no zero-point terms. A learned potential proposed the structures, r²SCAN+rVV10 converged them, and any other method is a single point on those. This sort of step missed our check against measurements. Against 4 measured apparent activation energies, of silanes with silica's OH and of water with Al–CH₃, with zero-point terms added, r²SCAN+rVV10 was off by 0.27 eV on average (31% of their mean size), and too low in 2. On the same structures the error was 0.26 eV (30%) in HSE06-D3(BJ), 0.28 eV (33%) in rev-vdW-DF2, 0.48 eV (56%) in RPBE. Of 5 differences over 0.3 eV between those cases, r²SCAN+rVV10 had the right sign in 3, and was off by 0.45 eV (55%) on average. One reference was measured in supercritical CO₂, and one is our slope through two measured rates. No barrier of a metal precursor, or on a nitride, was checked. As a rough test of energies, one molecule's ligand exchanges in r²SCAN+rVV10 released this share of a whole cycle's measured heat, which includes the film's condensation: 72% for Al₂O₃. RPBE has no dispersion term, so can put a state that dispersion binds, as it does a large adsorbed molecule, far too high. The methods' agreement is therefore also counted without it."}, {"for": ["amorphous SiO₂ with 4.1 OH per nm²", "α-cristobalite SiO₂(101) with 4.9 single silanols per nm²"], "about": "Plane-wave PAW DFT on slabs in the DFT code, with no zero-point terms. A learned potential proposed the structures, r²SCAN+rVV10 converged them, and any other method is a single point on those. This sort of step missed our check against measurements. Against 4 measured apparent activation energies, of silanes with silica's OH and of water with Al–CH₃, with zero-point terms added, r²SCAN+rVV10 was off by 0.27 eV on average (31% of their mean size), and too low in 2. On the same structures the error was 0.26 eV (30%) in HSE06-D3(BJ), 0.28 eV (33%) in rev-vdW-DF2, 0.48 eV (56%) in RPBE. Of 5 differences over 0.3 eV between those cases, r²SCAN+rVV10 had the right sign in 3, and was off by 0.45 eV (55%) on average. One reference was measured in supercritical CO₂, and one is our slope through two measured rates. No barrier of a metal precursor, or on a nitride, was checked. As a rough test of energies, one molecule's ligand exchanges in r²SCAN+rVV10 released this share of a whole cycle's measured heat, which includes the film's condensation: 72% for Al₂O₃. RPBE has no dispersion term, so can put a state that dispersion binds, as it does a large adsorbed molecule, far too high. The methods' agreement is therefore also counted without it. A value “on a cluster” is a hybrid's on the slab, corrected to the named method on a cluster that is cut from it, and so isn't independent of that hybrid's."}], "members": [{"member": "amorphous InGaZnO₄ with 6.9 OH per nm²", "note": "No saddle was found. Its own record lists a doubt. On a finer k-mesh, r²SCAN+rVV10 gives 1.55 eV. Its path starts with a bond already parted, so its barrier may be only a later part's. It lies at whichever site of one amorphous patch its own search chose, so a difference from another member can be that of their sites.", "r²SCAN+rVV10": 1.53, "HSE06-D3(BJ)": 1.49, "rev-vdW-DF2": 1.34, "RPBE": 0.98, "ωB97M-V": 1.43}, {"member": "amorphous SiO₂ with 4.1 OH per nm²", "note": "Its own record lists a doubt. Its first exchange was kept to paired silanols, and so may be at another site than that exchange's own record has. Its path starts with a bond already parted, so its barrier may be only a later part's. It lies at whichever site of one amorphous patch its own search chose, so a difference from another member can be that of their sites.", "r²SCAN+rVV10": 0.92, "CCSD(T) on a cluster": 0.8, "HSE06-D3(BJ)": 0.8, "rev-vdW-DF2": 0.7, "RPBE": 0.32, "ωB97M-V": 0.84}, {"member": "hydroxylated hexagonal La₂O₃(0001), with 10.0 OH per nm²", "note": "Its own record lists a doubt. Its step draws two distant sites together, and its energies may be far lower at a closer pair. Its largest rise ends at a product far above its lowest.", "r²SCAN+rVV10": 2.41, "HSE06-D3(BJ)": 2.4, "rev-vdW-DF2": 2.13, "RPBE": 1.61, "ωB97M-V": 2.46}, {"member": "hydroxylated α-Al₂O₃(0001), with 15.3 bridging OH per nm²", "note": "Its own record lists a doubt. Its largest rise ends at a product far above its lowest.", "r²SCAN+rVV10": 2.04, "HSE06-D3(BJ)": 2.02, "rev-vdW-DF2": 1.87, "RPBE": 1.48, "ωB97M-V": 2.04}, {"member": "α-cristobalite SiO₂(101) with 4.9 single silanols per nm²", "r²SCAN+rVV10": 0.8, "CCSD(T) on a cluster": 0.76, "HSE06-D3(BJ)": 0.75, "rev-vdW-DF2": 0.65, "RPBE": 0.61, "ωB97M-V": 0.79}], "agreement": {"margin": 0.03, "all methods but RPBE and CCSD(T) on a cluster": {"on_each_member's_sign": {"agree": 5, "disagree": 0}, "on_each_pair's_order": {"agree": 10, "disagree": 0}}, "all methods": {"on_each_member's_sign": {"agree": 5, "disagree": 0}, "on_each_pair's_order": {"agree": 9, "disagree": 1}}, "HSE06-D3(BJ) against r²SCAN+rVV10": {"on_each_member's_sign": {"agree": 5, "disagree": 0}, "on_each_pair's_order": {"agree": 10, "disagree": 0}, "mean_difference": -0.048, "mean_absolute_difference_as_percent_of_the_mean_size": 3.1, "mean_absolute_difference_in_changes_between_members_as_percent_of_their_mean_size": 5.8}, "rev-vdW-DF2 against r²SCAN+rVV10": {"on_each_member's_sign": {"agree": 5, "disagree": 0}, "on_each_pair's_order": {"agree": 10, "disagree": 0}, "mean_difference": -0.202, "mean_absolute_difference_as_percent_of_the_mean_size": 13.1, "mean_absolute_difference_in_changes_between_members_as_percent_of_their_mean_size": 7.1}, "ωB97M-V against r²SCAN+rVV10": {"on_each_member's_sign": {"agree": 5, "disagree": 0}, "on_each_pair's_order": {"agree": 10, "disagree": 0}, "mean_difference": -0.028, "mean_absolute_difference_as_percent_of_the_mean_size": 3.1, "mean_absolute_difference_in_changes_between_members_as_percent_of_their_mean_size": 8.8}, "RPBE against r²SCAN+rVV10": {"on_each_member's_sign": {"agree": 5, "disagree": 0}, "on_each_pair's_order": {"agree": 9, "disagree": 1}, "mean_difference": -0.54, "mean_absolute_difference_as_percent_of_the_mean_size": 35.1, "mean_absolute_difference_in_changes_between_members_as_percent_of_their_mean_size": 29.3}, "CCSD(T) on a cluster against r²SCAN+rVV10": {"on_each_member's_sign": {"agree": 2, "disagree": 0}, "on_each_pair's_order": {"agree": 1, "disagree": 0}, "mean_difference": -0.08, "mean_absolute_difference_as_percent_of_the_mean_size": 9.3, "mean_absolute_difference_in_changes_between_members_as_percent_of_their_mean_size": 66.7}}}, {"quantity": "the reaction energy, in eV", "methods_and_checks": [{"for": ["amorphous InGaZnO₄ with 6.9 OH per nm²", "hydroxylated hexagonal La₂O₃(0001), with 10.0 OH per nm²", "hydroxylated α-Al₂O₃(0001), with 15.3 bridging OH per nm²"], "about": "Plane-wave PAW DFT on slabs in the DFT code, with no zero-point terms. A learned potential proposed the structures, r²SCAN+rVV10 converged them, and any other method is a single point on those. This sort of step missed our check against measurements. Against 4 measured apparent activation energies, of silanes with silica's OH and of water with Al–CH₃, with zero-point terms added, r²SCAN+rVV10 was off by 0.27 eV on average (31% of their mean size), and too low in 2. On the same structures the error was 0.26 eV (30%) in HSE06-D3(BJ), 0.28 eV (33%) in rev-vdW-DF2, 0.48 eV (56%) in RPBE. Of 5 differences over 0.3 eV between those cases, r²SCAN+rVV10 had the right sign in 3, and was off by 0.45 eV (55%) on average. One reference was measured in supercritical CO₂, and one is our slope through two measured rates. No barrier of a metal precursor, or on a nitride, was checked. As a rough test of energies, one molecule's ligand exchanges in r²SCAN+rVV10 released this share of a whole cycle's measured heat, which includes the film's condensation: 72% for Al₂O₃. RPBE has no dispersion term, so can put a state that dispersion binds, as it does a large adsorbed molecule, far too high. The methods' agreement is therefore also counted without it."}, {"for": ["amorphous SiO₂ with 4.1 OH per nm²", "α-cristobalite SiO₂(101) with 4.9 single silanols per nm²"], "about": "Plane-wave PAW DFT on slabs in the DFT code, with no zero-point terms. A learned potential proposed the structures, r²SCAN+rVV10 converged them, and any other method is a single point on those. This sort of step missed our check against measurements. Against 4 measured apparent activation energies, of silanes with silica's OH and of water with Al–CH₃, with zero-point terms added, r²SCAN+rVV10 was off by 0.27 eV on average (31% of their mean size), and too low in 2. On the same structures the error was 0.26 eV (30%) in HSE06-D3(BJ), 0.28 eV (33%) in rev-vdW-DF2, 0.48 eV (56%) in RPBE. Of 5 differences over 0.3 eV between those cases, r²SCAN+rVV10 had the right sign in 3, and was off by 0.45 eV (55%) on average. One reference was measured in supercritical CO₂, and one is our slope through two measured rates. No barrier of a metal precursor, or on a nitride, was checked. As a rough test of energies, one molecule's ligand exchanges in r²SCAN+rVV10 released this share of a whole cycle's measured heat, which includes the film's condensation: 72% for Al₂O₃. RPBE has no dispersion term, so can put a state that dispersion binds, as it does a large adsorbed molecule, far too high. The methods' agreement is therefore also counted without it. A value “on a cluster” is a hybrid's on the slab, corrected to the named method on a cluster that is cut from it, and so isn't independent of that hybrid's."}], "members": [{"member": "amorphous InGaZnO₄ with 6.9 OH per nm²", "note": "Its own record lists a doubt. On a finer k-mesh, r²SCAN+rVV10 gives 1.55 eV. Its path starts with a bond already parted, so its barrier may be only a later part's. It lies at whichever site of one amorphous patch its own search chose, so a difference from another member can be that of their sites.", "r²SCAN+rVV10": 1.53, "HSE06-D3(BJ)": 1.49, "rev-vdW-DF2": 1.34, "RPBE": 0.98, "ωB97M-V": 1.43}, {"member": "amorphous SiO₂ with 4.1 OH per nm²", "note": "Its own record lists a doubt. Its first exchange was kept to paired silanols, and so may be at another site than that exchange's own record has. Its path starts with a bond already parted, so its barrier may be only a later part's. It lies at whichever site of one amorphous patch its own search chose, so a difference from another member can be that of their sites.", "r²SCAN+rVV10": 0.92, "CCSD(T) on a cluster": 0.8, "HSE06-D3(BJ)": 0.8, "rev-vdW-DF2": 0.7, "RPBE": 0.13, "ωB97M-V": 0.84}, {"member": "hydroxylated hexagonal La₂O₃(0001), with 10.0 OH per nm²", "note": "Its own record lists a doubt. Its step draws two distant sites together, and its energies may be far lower at a closer pair. Its largest rise ends at a product far above its lowest.", "r²SCAN+rVV10": 1.84, "HSE06-D3(BJ)": 1.8, "rev-vdW-DF2": 1.64, "RPBE": 1.2, "ωB97M-V": 1.87}, {"member": "hydroxylated α-Al₂O₃(0001), with 15.3 bridging OH per nm²", "note": "Its own record lists a doubt. Its largest rise ends at a product far above its lowest.", "r²SCAN+rVV10": 1.43, "HSE06-D3(BJ)": 1.42, "rev-vdW-DF2": 1.32, "RPBE": 0.86, "ωB97M-V": 1.43}, {"member": "α-cristobalite SiO₂(101) with 4.9 single silanols per nm²", "r²SCAN+rVV10": 0.8, "CCSD(T) on a cluster": 0.72, "HSE06-D3(BJ)": 0.75, "rev-vdW-DF2": 0.65, "RPBE": 0.24, "ωB97M-V": 0.76}], "agreement": {"margin": 0.03, "all methods but RPBE and CCSD(T) on a cluster": {"on_each_member's_sign": {"agree": 5, "disagree": 0}, "on_each_pair's_order": {"agree": 9, "disagree": 0, "too_close_to_tell": 1}}, "all methods": {"on_each_member's_sign": {"agree": 5, "disagree": 0}, "on_each_pair's_order": {"agree": 8, "disagree": 1, "too_close_to_tell": 1}}, "HSE06-D3(BJ) against r²SCAN+rVV10": {"on_each_member's_sign": {"agree": 5, "disagree": 0}, "on_each_pair's_order": {"agree": 10, "disagree": 0}, "mean_difference": -0.052, "mean_absolute_difference_as_percent_of_the_mean_size": 4.0, "mean_absolute_difference_in_changes_between_members_as_percent_of_their_mean_size": 8.6}, "rev-vdW-DF2 against r²SCAN+rVV10": {"on_each_member's_sign": {"agree": 5, "disagree": 0}, "on_each_pair's_order": {"agree": 9, "disagree": 0, "too_close_to_tell": 1}, "mean_difference": -0.174, "mean_absolute_difference_as_percent_of_the_mean_size": 13.3, "mean_absolute_difference_in_changes_between_members_as_percent_of_their_mean_size": 10.0}, "ωB97M-V against r²SCAN+rVV10": {"on_each_member's_sign": {"agree": 5, "disagree": 0}, "on_each_pair's_order": {"agree": 9, "disagree": 0, "too_close_to_tell": 1}, "mean_difference": -0.038, "mean_absolute_difference_as_percent_of_the_mean_size": 3.8, "mean_absolute_difference_in_changes_between_members_as_percent_of_their_mean_size": 12.6}, "RPBE against r²SCAN+rVV10": {"on_each_member's_sign": {"agree": 5, "disagree": 0}, "on_each_pair's_order": {"agree": 9, "disagree": 1}, "mean_difference": -0.622, "mean_absolute_difference_as_percent_of_the_mean_size": 47.7, "mean_absolute_difference_in_changes_between_members_as_percent_of_their_mean_size": 20.8}, "CCSD(T) on a cluster against r²SCAN+rVV10": {"on_each_member's_sign": {"agree": 2, "disagree": 0}, "on_each_pair's_order": {"agree": 1, "disagree": 0}, "mean_difference": -0.1, "mean_absolute_difference_as_percent_of_the_mean_size": 11.6, "mean_absolute_difference_in_changes_between_members_as_percent_of_their_mean_size": 33.3}}}]}